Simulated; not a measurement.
{"material": "Y₃Ge₅ on 4H-SiC(0001)", "family": "contacts to silicon carbide", "design": {"semiconductor": "4H-SiC", "face": "(0001)", "contact": "Y3Ge5"}, "name": "Y₃Ge₅ on 4H-SiC(0001)", "semiconductor": "4H-SiC", "semiconductor_face": "(0001)", "contact": "Y3Ge5", "contact_structure": "AlB₂ type with ordered vacancies", "contact_space_group": "P-62m", "spin": "none, so any magnetic order is left out", "terminating_element": null, "segregated_element": null, "method": "Periodic cells of alternating semiconductor and contact, each with two interfaces and its own orientation of the contact, which takes the strain. The learned potential PET-MAD chose each cell's endings and arrangement. Our DFT code then relaxed all but the semiconductor's middle in r²SCAN (PAW, 480 eV). A barrier joins r²SCAN's Fermi level to the bulk's HSE06 band edges through the electrostatic potential in that middle, with spin–orbit coupling in the valence edge. It is the named face's, and the interface energy is the mean of that face's and the opposite one's. The interface energy is against the bulk semiconductor and the strained contact, whose strain energy is the learned potential's, at the chemical potentials given, which are in the middle of any range that is left free, and against the pure element for any added atoms. That with no reservoir has each cell at the potentials that favour it least, of those that the two crystals allow. A relaxation has settled once its forces are under 0.12 eV/Å and the next step promises under 0.03 eV, or once they are under 0.35 eV/Å and two steps have gained under 0.03 eV.", "check_against_measurements": {"summary": "This method failed its comparison with measurements on such contacts. Against 8 published barriers of cleanly laid or reacted contacts on bare 6H-SiC, it was 0.39 eV off (root mean square), and 0.18 eV too high on average. Seven more, on oxygen-covered 3C-SiC, were 0.71 eV too low. Over all 15, the difference between two contacts was 0.51 eV off, which is worse than the 0.41 eV of predicting none, and had the right sign in only 12 of 23 pairs that differ by 0.2 eV or more. Most compounds, and interface energies, are unchecked. The calculated gaps are 0.11 to 0.14 eV under the measured ones in Hara's thesis (Kyoto University). So these values are this method's, and aren't known to be a real contact's.", "properties": {}}, "notes": ["on this polar face the barrier is rough, as the potential's slope in the semiconductor's middle is followed in a straight line to the face", "every interface is clean and at 0 K; the search lets the outer 3 to 4 Å of each crystal mix, which for a reactive metal can take up most or all of the contact, as that may be only 11 Å thick", "the search is short and can miss the lowest arrangement, and the barriers have no image lowering or band bending", "the k-mesh is shifted to leave out the zone's centre, so states at a band's very edge aren't sampled; a negative barrier means that the Fermi level lies in the band, and its size is rough", "VASP supplied the band edges' small steps from the k-mesh to the true extrema, and the spin–orbit shift", "the search could add or remove outer atoms, so the element that meets the contact needn't be the one that usually ends this face"], "electron_barrier_eV": 1.25, "hole_barrier_eV": 1.89, "hse06_band_gap_eV": 3.14, "interface_energy_J_per_m2": 1.58, "interface_energy_with_no_reservoir_J_per_m2": 1.86, "values_are": "means over the cells", "cells_without_a_result": 0, "barrier_standard_error_eV": 0.32, "barrier_standard_error_is": "from these cells' scatter", "chemical_potentials_against_the_elements_eV": {"Si": -0.36, "C": -0.36, "Y": -1.02, "Ge": -0.61}, "cells": [{"contact_face": "(11-21)", "contact_strains_percent": [3.0, -1.6], "area_angstrom2": 65.5, "formula": "C72Ge22Si73Y15", "electron_barrier_eV": 0.93, "hole_barrier_eV": 2.2, "interface_energy_J_per_m2": 1.6, "rough_electron_barrier_at_the_opposite_face_eV": 2.36, "k_mesh": [4, 4, 1], "largest_force_eV_per_angstrom": 0.101, "relaxation_settled": true, "thickest_mixed_layer_angstrom": 0.0, "contact_atoms": 37, "contact_atoms_over_3.6_angstrom_from_the_semiconductors": 22, "structure_from_the_learned_potential": {"lattice_angstrom": [[-1.538, 7.991, 0.0], [-7.689, -2.664, 0.0], [-1.751, -1.218, 35.828]], "species": ["Ge", "Ge", "Y", "Y", "Y", "Ge", "Ge", "Y", "Ge", "Y", "Y", "Ge", "Si", "Ge", "C", "C", "C", "C", "C", "C", "C", "C", "Si", "Si", "Si", "Si", "Si", "Si", "Si", "Si", "C", "C", "C", "C", "C", "C", "C", "C", "Si", "Si", "Si", "Si", "Si", "Si", "Si", "Si", "C", "C", "C", "C", "C", "C", "C", "C", "Si", "Si", "Si", "Si", "Si", "Si", "Si", "Si", "C", "C", "C", "C", "C", "C", "C", "C", "Si", "Si", "Si", "Si", "Si", "Si", "Si", "Si", "C", "C", "C", "C", "C", "C", "C", "C", "Si", "Si", "Si", "Si", "Si", "Si", "Si", "Si", "C", "C", "C", "C", "C", "C", "C", "C", "Si", "Si", "Si", "Si", "Si", "Si", "Si", "Si", "C", "C", "C", "C", "C", "C", "C", "C", "Si", "Si", "Si", "Si", "Si", "Si", "Si", "Si", "C", "C", "C", "C", "C", "C", "C", "C", "Si", "Si", "Si", "Si", "Si", "Si", "Si", "Si", "C", "C", "C", "C", "C", "C", "C", "C", "Si", "Si", "Si", "Si", "Si", "Si", "Si", "Si", "Ge", "Ge", "Y", "Y", "Ge", "Ge", "Y", "Ge", "Y", "Y", "Y", "Ge", "Ge", "Ge", "Ge", "Ge", "Ge", "Ge", "Y", "Y", "Y", "Ge", "Ge", "Ge"], "cartesian_positions_angstrom": [[-4.57, 2.7, -15.538], [-2.692, 5.938, -15.453], [-1.54, 3.102, -15.256], [-3.619, -0.315, -15.097], [-7.301, 3.986, -14.91], [-6.378, 1.101, -14.617], [-0.666, 0.336, -14.534], [-4.487, 2.523, -12.648], [-5.639, 5.326, -12.516], [-6.544, -1.073, -12.452], [-2.383, 6.147, -12.417], [-1.507, 3.043, -12.372], [-7.527, 2.202, -12.357], [-3.311, -0.205, -12.336], [-0.011, -0.001, -10.495], [-6.138, 5.338, -10.455], [-7.696, 2.638, -10.444], [-1.558, 2.678, -10.365], [-6.171, -0.018, -10.352], [-3.089, -0.004, -10.343], [-4.625, 2.663, -10.324], [-3.068, 5.349, -10.31], [-7.7, 4.446, -9.892], [-4.591, 4.442, -9.801], [-6.14, 1.746, -9.79], [-4.646, -0.889, -9.774], [-7.708, -0.908, -9.768], [-3.106, 1.791, -9.768], [-1.561, 4.455, -9.753], [-3.061, 7.12, -9.744], [-7.686, 4.435, -7.94], [-4.623, 4.447, -7.873], [-6.163, 1.771, -7.871], [-4.612, -0.898, -7.87], [-7.702, -0.9, -7.864], [-3.071, 1.772, -7.865], [-1.53, 4.435, -7.858], [-3.07, 7.117, -7.85], [-6.156, 3.551, -7.269], [-6.153, -1.79, -7.266], [-1.526, 6.219, -7.26], [-4.62, 0.885, -7.252], [-3.084, 3.556, -7.251], [-4.611, 6.212, -7.246], [-7.686, 0.881, -7.243], [-1.541, 0.89, -7.227], [-1.539, 0.89, -5.333], [-3.077, 3.552, -5.348], [-6.151, -1.782, -5.357], [-7.689, 0.883, -5.343], [-1.533, 6.217, -5.353], [-4.612, 6.216, -5.344], [-4.615, 0.888, -5.349], [-6.155, 3.552, -5.356], [-7.686, -0.891, -4.727], [-1.538, 4.439, -4.732], [-4.614, -0.89, -4.733], [-6.153, 1.777, -4.732], [-7.688, 4.438, -4.73], [-3.074, 7.102, -4.728], [-3.078, 1.777, -4.727], [-4.617, 4.439, -4.732], [-7.69, -0.888, -2.836], [-1.538, 4.44, -2.836], [-4.614, -0.888, -2.836], [-6.152, 1.776, -2.836], [-7.69, 4.44, -2.836], [-3.076, 7.103, -2.836], [-3.076, 1.776, -2.836], [-4.614, 4.44, -2.836], [-6.152, 0.0, -2.205], [-7.69, 2.664, -2.205], [-3.076, 0.0, -2.205], [-4.614, 2.664, -2.205], [-6.152, 5.327, -2.205], [0.0, 0.0, -2.205], [-1.538, 2.664, -2.205], [-3.076, 5.327, -2.205], [-6.152, 0.0, -0.312], [-7.69, 2.664, -0.312], [-3.076, 0.0, -0.312], [-4.614, 2.664, -0.312], [-6.152, 5.327, -0.312], [0.0, 0.0, -0.312], [-1.538, 2.664, -0.312], [-3.076, 5.327, -0.312], [-7.69, -0.888, 0.312], [-1.538, 4.44, 0.312], [-4.614, -0.888, 0.312], [-6.152, 1.776, 0.312], [-7.69, 4.44, 0.312], [-3.076, 7.103, 0.312], [-3.076, 1.776, 0.312], [-4.614, 4.44, 0.312], [-7.69, -0.888, 2.199], [-1.538, 4.44, 2.199], [-4.614, -0.888, 2.199], [-6.152, 1.776, 2.199], [-7.69, 4.44, 2.199], [-3.076, 7.103, 2.199], [-3.076, 1.776, 2.199], [-4.614, 4.44, 2.199], [-1.538, 0.888, 2.83], [-3.076, 3.552, 2.83], [-6.152, -1.776, 2.83], [-7.69, 0.888, 2.83], [-1.538, 6.215, 2.83], [-4.614, 6.215, 2.83], [-4.614, 0.888, 2.83], [-6.152, 3.552, 2.83], [-1.54, 0.891, 4.718], [-3.075, 3.558, 4.734], [-6.149, -1.782, 4.736], [-7.688, 0.885, 4.729], [-1.531, 6.219, 4.736], [-4.609, 6.218, 4.729], [-4.617, 0.887, 4.734], [-6.153, 3.554, 4.734], [-7.693, -0.896, 5.338], [-1.529, 4.442, 5.348], [-4.61, -0.894, 5.348], [-6.158, 1.78, 5.348], [-7.684, 4.437, 5.372], [-3.07, 7.113, 5.338], [-3.077, 1.778, 5.338], [-4.619, 4.444, 5.348], [-3.078, 1.78, 7.226], [-7.698, -0.903, 7.225], [-3.066, 7.122, 7.226], [-6.162, 1.782, 7.249], [-4.621, 4.449, 7.249], [-1.526, 4.443, 7.25], [-4.609, -0.896, 7.25], [-7.678, 4.436, 7.304], [-3.073, 5.348, 7.819], [-6.166, -0.008, 7.819], [-4.611, 2.665, 7.85], [-1.539, 2.656, 7.85], [-3.067, 0.01, 7.849], [-6.144, 5.334, 7.921], [-7.689, 2.658, 7.923], [-9.223, 5.327, 7.896], [-3.075, 5.365, 9.682], [-6.182, -0.017, 9.682], [-4.609, 2.663, 9.746], [-1.541, 2.647, 9.747], [-3.06, 0.015, 9.747], [-9.214, 5.321, 9.829], [-6.13, 5.342, 9.918], [-7.691, 2.641, 9.919], [-4.627, -0.788, 10.349], [-1.632, 4.404, 10.354], [-6.095, 1.716, 10.371], [-4.53, 4.424, 10.372], [-3.077, 1.778, 10.436], [-3.081, 7.104, 10.399], [-7.691, -0.88, 10.401], [-7.691, 4.444, 10.576], [-5.214, 0.716, 12.492], [-3.229, 4.166, 12.502], [-7.92, 2.295, 12.862], [-5.939, 5.717, 12.86], [-2.705, 6.682, 12.891], [-7.132, -0.992, 12.89], [-2.485, 1.44, 13.283], [-5.775, 3.338, 14.559], [-8.835, 5.103, 15.308], [-5.374, 0.507, 15.462], [-3.116, 4.408, 15.482], [-7.838, 2.309, 15.898], [-5.892, 5.644, 15.873], [-0.648, 2.631, 15.09], [-2.584, -0.725, 15.119], [-3.065, 1.784, 17.052], [-1.272, 6.162, 17.954], [-5.958, -1.961, 17.853], [-5.953, 3.455, 17.976], [-2.566, -1.051, 18.148], [-0.38, 2.749, 18.108], [-5.026, 0.548, 18.384], [-2.977, 4.111, 18.437], [-0.46, 0.247, 19.908]]}, "structure_relaxed_in_r2scan": {"lattice_angstrom": [[-1.538, 7.991, 0.0], [-7.689, -2.664, 0.0], [-1.793, -1.201, 35.817]], "species": ["Ge", "Ge", "Y", "Y", "Y", "Ge", "Ge", "Y", "Ge", "Y", "Y", "Ge", "Si", "Ge", "C", "C", "C", "C", "C", "C", "C", "C", "Si", "Si", "Si", "Si", "Si", "Si", "Si", "Si", "C", "C", "C", "C", "C", "C", "C", "C", "Si", "Si", "Si", "Si", "Si", "Si", "Si", "Si", "C", "C", "C", "C", "C", "C", "C", "C", "Si", "Si", "Si", "Si", "Si", "Si", "Si", "Si", "C", "C", "C", "C", "C", "C", "C", "C", "Si", "Si", "Si", "Si", "Si", "Si", "Si", "Si", "C", "C", "C", "C", "C", "C", "C", "C", "Si", "Si", "Si", "Si", "Si", "Si", "Si", "Si", "C", "C", "C", "C", "C", "C", "C", "C", "Si", "Si", "Si", "Si", "Si", "Si", "Si", "Si", "C", "C", "C", "C", "C", "C", "C", "C", "Si", "Si", "Si", "Si", "Si", "Si", "Si", "Si", "C", "C", "C", "C", "C", "C", "C", "C", "Si", "Si", "Si", "Si", "Si", "Si", "Si", "Si", "C", "C", "C", "C", "C", "C", "C", "C", "Si", "Si", "Si", "Si", "Si", "Si", "Si", "Si", "Ge", "Ge", "Y", "Y", "Ge", "Ge", "Y", "Ge", "Y", "Y", "Y", "Ge", "Ge", "Ge", "Ge", "Ge", "Ge", "Ge", "Y", "Y", "Y", "Ge", "Ge", "Ge"], "cartesian_positions_angstrom": [[-4.608, 2.682, -15.51], [-2.705, 5.955, -15.425], [-1.54, 3.106, -15.25], [-3.669, -0.323, -15.039], [-7.322, 3.989, -14.878], [-6.398, 1.105, -14.511], [-0.732, 0.354, -14.503], [-4.444, 2.618, -12.612], [-5.639, 5.348, -12.517], [-6.58, -1.139, -12.406], [-2.392, 6.21, -12.39], [-1.493, 3.055, -12.366], [-7.572, 2.243, -12.344], [-3.356, -0.152, -12.307], [-0.01, -0.005, -10.502], [-6.132, 5.342, -10.451], [-7.68, 2.633, -10.439], [-1.552, 2.674, -10.371], [-6.162, -0.013, -10.351], [-3.086, -0.006, -10.345], [-4.624, 2.662, -10.318], [-3.068, 5.337, -10.319], [-7.692, 4.444, -9.883], [-4.595, 4.438, -9.786], [-6.133, 1.75, -9.773], [-4.637, -0.89, -9.761], [-7.71, -0.91, -9.758], [-3.103, 1.79, -9.766], [-1.555, 4.446, -9.751], [-3.061, 7.116, -9.736], [-7.682, 4.433, -7.936], [-4.619, 4.444, -7.872], [-6.159, 1.77, -7.868], [-4.608, -0.897, -7.867], [-7.696, -0.9, -7.867], [-3.066, 1.77, -7.867], [-1.525, 4.434, -7.861], [-3.07, 7.113, -7.853], [-6.152, 3.55, -7.266], [-6.148, -1.791, -7.265], [-1.523, 6.216, -7.26], [-4.617, 0.887, -7.251], [-3.08, 3.554, -7.252], [-4.612, 6.208, -7.244], [-7.683, 0.883, -7.243], [-1.54, 0.889, -7.23], [-1.537, 0.888, -5.336], [-3.077, 3.551, -5.349], [-6.151, -1.783, -5.357], [-7.689, 0.881, -5.343], [-1.532, 6.216, -5.354], [-4.61, 6.216, -5.344], [-4.614, 0.887, -5.348], [-6.155, 3.552, -5.355], [-7.686, -0.892, -4.729], [-1.536, 4.438, -4.734], [-4.613, -0.89, -4.734], [-6.152, 1.776, -4.734], [-7.687, 4.437, -4.732], [-3.073, 7.102, -4.73], [-3.077, 1.776, -4.73], [-4.616, 4.438, -4.734], [-7.69, -0.888, -2.836], [-1.538, 4.44, -2.836], [-4.614, -0.888, -2.836], [-6.152, 1.776, -2.836], [-7.69, 4.44, -2.836], [-3.076, 7.103, -2.836], [-3.076, 1.776, -2.836], [-4.614, 4.44, -2.836], [-6.152, 0.0, -2.205], [-7.69, 2.664, -2.205], [-3.076, 0.0, -2.205], [-4.614, 2.664, -2.205], [-6.152, 5.327, -2.205], [0.0, 0.0, -2.205], [-1.538, 2.664, -2.205], [-3.076, 5.327, -2.205], [-6.152, 0.0, -0.312], [-7.69, 2.664, -0.312], [-3.076, 0.0, -0.312], [-4.614, 2.664, -0.312], [-6.152, 5.327, -0.312], [0.0, 0.0, -0.312], [-1.538, 2.664, -0.312], [-3.076, 5.327, -0.312], [-7.69, -0.888, 0.312], [-1.538, 4.44, 0.312], [-4.614, -0.888, 0.312], [-6.152, 1.776, 0.312], [-7.69, 4.44, 0.312], [-3.076, 7.103, 0.312], [-3.076, 1.776, 0.312], [-4.614, 4.44, 0.312], [-7.69, -0.888, 2.199], [-1.538, 4.44, 2.199], [-4.614, -0.888, 2.199], [-6.152, 1.776, 2.199], [-7.69, 4.44, 2.199], [-3.076, 7.103, 2.199], [-3.076, 1.776, 2.199], [-4.614, 4.44, 2.199], [-1.538, 0.888, 2.83], [-3.076, 3.552, 2.83], [-6.152, -1.776, 2.83], [-7.69, 0.888, 2.83], [-1.538, 6.215, 2.83], [-4.614, 6.215, 2.83], [-4.614, 0.888, 2.83], [-6.152, 3.552, 2.83], [-1.54, 0.89, 4.718], [-3.075, 3.557, 4.734], [-6.148, -1.783, 4.736], [-7.688, 0.884, 4.729], [-1.529, 6.218, 4.736], [-4.608, 6.218, 4.729], [-4.616, 0.887, 4.734], [-6.153, 3.553, 4.734], [-7.692, -0.897, 5.339], [-1.53, 4.441, 5.348], [-4.61, -0.894, 5.347], [-6.156, 1.779, 5.347], [-7.683, 4.437, 5.372], [-3.067, 7.111, 5.339], [-3.075, 1.777, 5.338], [-4.618, 4.444, 5.347], [-3.074, 1.777, 7.225], [-7.693, -0.903, 7.225], [-3.062, 7.117, 7.225], [-6.156, 1.78, 7.244], [-4.618, 4.446, 7.246], [-1.527, 4.442, 7.246], [-4.609, -0.894, 7.245], [-7.678, 4.436, 7.306], [-3.073, 5.345, 7.826], [-6.163, -0.007, 7.823], [-4.606, 2.662, 7.853], [-1.533, 2.655, 7.853], [-3.063, 0.004, 7.851], [-6.14, 5.336, 7.921], [-7.687, 2.653, 7.92], [-9.222, 5.326, 7.907], [-3.072, 5.356, 9.691], [-6.172, -0.012, 9.687], [-4.596, 2.658, 9.737], [-1.53, 2.65, 9.741], [-3.056, 0.006, 9.738], [-9.214, 5.323, 9.835], [-6.125, 5.343, 9.909], [-7.684, 2.64, 9.905], [-4.617, -0.787, 10.353], [-1.621, 4.4, 10.359], [-6.086, 1.728, 10.366], [-4.536, 4.412, 10.37], [-3.061, 1.77, 10.45], [-3.081, 7.098, 10.404], [-7.684, -0.876, 10.403], [-7.685, 4.439, 10.612], [-5.208, 0.758, 12.512], [-3.266, 4.137, 12.53], [-7.914, 2.285, 12.86], [-5.938, 5.7, 12.854], [-2.725, 6.626, 12.898], [-7.089, -0.954, 12.892], [-2.472, 1.433, 13.263], [-5.724, 3.298, 14.501], [-8.835, 5.094, 15.301], [-5.368, 0.49, 15.448], [-3.111, 4.414, 15.482], [-7.827, 2.33, 15.896], [-5.912, 5.61, 15.862], [-0.631, 2.653, 15.057], [-2.604, -0.767, 15.07], [-3.197, 1.837, 17.154], [-1.281, 6.153, 17.963], [-5.923, -1.922, 17.851], [-5.967, 3.454, 17.969], [-2.606, -1.046, 18.147], [-0.411, 2.751, 18.094], [-5.07, 0.536, 18.446], [-2.974, 4.148, 18.515], [-0.566, 0.287, 19.981]]}}, {"contact_face": "(10-10)", "contact_strains_percent": [2.2, -2.5], "area_angstrom2": 57.4, "formula": "C63Ge29Si64Y19", "electron_barrier_eV": 1.57, "hole_barrier_eV": 1.57, "interface_energy_J_per_m2": 1.57, "rough_electron_barrier_at_the_opposite_face_eV": 2.19, "k_mesh": [4, 4, 1], "largest_force_eV_per_angstrom": 0.099, "relaxation_settled": true, "thickest_mixed_layer_angstrom": 0.0, "contact_atoms": 48, "contact_atoms_over_3.6_angstrom_from_the_semiconductors": 37, "structure_from_the_learned_potential": {"lattice_angstrom": [[-1.538, 7.991, 0.0], [-6.152, -5.327, 0.0], [2.893, 0.391, 41.855]], "species": ["Y", "Y", "Ge", "Ge", "Ge", "Ge", "Ge", "Y", "Y", "Y", "C", "C", "C", "C", "C", "C", "C", "Si", "Si", "Si", "Si", "Si", "Si", "Si", "C", "C", "C", "C", "C", "C", "C", "Si", "Si", "Si", "Si", "Si", "Si", "Si", "C", "C", "C", "C", "C", "C", "C", "Si", "Si", "Si", "Si", "Si", "Si", "Si", "C", "C", "C", "C", "C", "C", "C", "Si", "Si", "Si", "Si", "Si", "Si", "Si", "C", "C", "C", "C", "C", "C", "C", "Si", "Si", "Si", "Si", "Si", "Si", "Si", "C", "C", "C", "C", "C", "C", "C", "Si", "Si", "Si", "Si", "Si", "Si", "Si", "C", "C", "C", "C", "C", "C", "C", "Si", "Si", "Si", "Si", "Si", "Si", "Si", "C", "C", "C", "C", "C", "C", "C", "Si", "Si", "Si", "Si", "Si", "Si", "Si", "C", "C", "C", "C", "C", "C", "C", "Si", "Si", "Si", "Si", "Si", "Si", "Si", "Si", "Ge", "Ge", "Ge", "Ge", "Y", "Y", "Y", "Ge", "Y", "Ge", "Ge", "Ge", "Y", "Y", "Ge", "Ge", "Ge", "Ge", "Ge", "Ge", "Y", "Y", "Y", "Y", "Ge", "Ge", "Ge", "Ge", "Y", "Y", "Ge", "Ge", "Ge", "Ge", "Ge", "Ge", "Y", "Y"], "cartesian_positions_angstrom": [[-2.989, 6.854, -14.858], [-6.169, 4.054, -14.72], [-4.405, -0.963, -14.332], [-1.436, 1.826, -14.316], [-6.199, 1.038, -14.143], [-3.184, 3.891, -14.095], [-0.348, -0.087, -12.455], [-3.855, 1.473, -12.39], [-6.655, -1.498, -12.305], [-2.94, -2.059, -12.03], [-6.158, -5.312, -10.442], [-4.611, -2.64, -10.429], [-3.076, -0.002, -10.437], [-6.172, -0.019, -10.424], [-4.583, 2.626, -10.396], [-1.545, 2.692, -10.411], [-3.093, 5.325, -10.305], [-6.137, 1.751, -9.876], [-6.145, -3.522, -9.844], [-4.633, -0.861, -9.786], [-1.539, -0.871, -9.763], [-4.621, 4.36, -9.744], [-3.03, 1.786, -9.738], [-1.577, 4.462, -9.735], [-6.164, 1.774, -7.919], [-6.151, -3.557, -7.907], [-4.613, -0.888, -7.877], [-1.538, -0.878, -7.866], [-3.07, 1.77, -7.85], [-4.625, 4.431, -7.853], [-1.534, 4.435, -7.84], [-6.164, 3.538, -7.261], [-4.627, 0.889, -7.262], [-3.078, -1.775, -7.254], [-6.145, -1.787, -7.255], [-1.533, 6.218, -7.252], [-1.528, 0.892, -7.242], [-3.077, 3.55, -7.232], [-1.534, 0.889, -5.344], [-3.076, 3.551, -5.339], [-6.148, -1.781, -5.351], [-1.536, 6.216, -5.349], [-3.074, -1.775, -5.352], [-4.618, 0.889, -5.355], [-6.156, 3.547, -5.354], [-6.149, -3.554, -4.727], [-1.535, 4.438, -4.731], [-4.613, -0.888, -4.733], [-6.152, 1.775, -4.729], [-1.536, -0.889, -4.73], [-3.077, 1.773, -4.73], [-4.617, 4.438, -4.732], [-6.152, -3.552, -2.836], [-1.538, 4.44, -2.836], [-4.614, -0.888, -2.836], [-6.152, 1.776, -2.836], [-1.538, -0.888, -2.836], [-3.076, 1.776, -2.836], [-4.614, 4.44, -2.836], [-4.614, -2.664, -2.205], [-6.152, 0.0, -2.205], [-3.076, 0.0, -2.205], [-4.614, 2.664, -2.205], [0.0, 0.0, -2.205], [-1.538, 2.664, -2.205], [-3.076, 5.327, -2.205], [-4.614, -2.664, -0.312], [-6.152, 0.0, -0.312], [-3.076, 0.0, -0.312], [-4.614, 2.664, -0.312], [0.0, 0.0, -0.312], [-1.538, 2.664, -0.312], [-3.076, 5.327, -0.312], [-6.152, -3.552, 0.312], [-1.538, 4.44, 0.312], [-4.614, -0.888, 0.312], [-6.152, 1.776, 0.312], [-1.538, -0.888, 0.312], [-3.076, 1.776, 0.312], [-4.614, 4.44, 0.312], [-6.152, -3.552, 2.199], [-1.538, 4.44, 2.199], [-4.614, -0.888, 2.199], [-6.152, 1.776, 2.199], [-1.538, -0.888, 2.199], [-3.076, 1.776, 2.199], [-4.614, 4.44, 2.199], [-1.538, 0.888, 2.83], [-3.076, 3.552, 2.83], [-6.152, -1.776, 2.83], [-1.538, 6.215, 2.83], [-3.076, -1.776, 2.83], [-4.614, 0.888, 2.83], [-6.152, 3.552, 2.83], [-1.536, 0.888, 4.728], [-3.075, 3.551, 4.729], [-6.149, -1.774, 4.729], [-1.54, 6.216, 4.728], [-3.073, -1.774, 4.728], [-4.613, 0.889, 4.728], [-6.152, 3.554, 4.727], [-6.151, -3.55, 5.35], [-1.536, 4.439, 5.346], [-4.609, -0.886, 5.35], [-6.153, 1.777, 5.346], [-1.538, -0.886, 5.352], [-3.074, 1.773, 5.349], [-4.614, 4.441, 5.346], [-6.155, 1.778, 7.236], [-4.604, -0.884, 7.243], [-1.535, 4.44, 7.239], [-4.616, 4.443, 7.239], [-6.155, -3.549, 7.243], [-3.073, 1.772, 7.246], [-1.54, -0.884, 7.251], [-4.614, 2.663, 7.85], [-6.141, -0.001, 7.865], [-0.0, 0.006, 7.873], [-1.538, 2.666, 7.872], [-4.623, -2.657, 7.877], [-3.073, 5.327, 7.858], [-3.076, 0.002, 7.892], [-6.125, -0.002, 9.749], [-4.617, 2.66, 9.744], [-1.547, 2.672, 9.777], [-4.64, -2.654, 9.764], [-7.695, 2.67, 9.778], [-3.076, 5.318, 9.767], [-3.069, 0.009, 9.835], [-6.151, 1.77, 10.373], [-1.509, 4.454, 10.377], [-4.643, 4.438, 10.348], [-1.521, -0.904, 10.378], [-3.084, 1.81, 10.396], [-6.168, -3.546, 10.477], [-4.618, -0.898, 10.5], [-6.122, 1.708, 12.722], [-1.1, 4.648, 12.783], [-5.0, 4.419, 12.72], [-3.578, 2.226, 12.927], [-2.949, 6.441, 12.849], [-0.526, 1.614, 13.494], [-4.293, -0.747, 13.643], [-3.12, 4.42, 15.214], [-4.649, -3.13, 15.488], [-6.218, 1.776, 15.594], [-1.588, -0.511, 15.279], [-6.356, -1.23, 15.898], [-3.204, 1.464, 15.502], [-0.783, 1.638, 17.412], [-3.76, -1.012, 17.4], [-5.149, 3.714, 17.509], [-2.123, 6.285, 17.478], [-6.472, -1.027, 18.741], [-3.323, 1.521, 18.994], [-4.749, -3.044, 19.435], [-1.623, -0.439, 19.459], [-3.206, 4.497, 19.606], [-6.284, 1.85, 19.598], [-0.899, 1.844, 21.313], [-3.985, -0.822, 21.303], [-6.984, -0.461, 21.41], [-3.902, 2.194, 21.451], [-2.535, 6.831, 21.85], [-5.616, 4.178, 21.807], [-3.072, 4.343, 23.402], [-6.138, 1.675, 23.396], [-5.867, -1.745, 23.443], [-2.696, 0.804, 23.436], [-2.581, 6.865, 25.018], [-5.661, 4.248, 25.029], [-7.019, -0.451, 25.368], [-3.885, 2.198, 25.319], [-3.976, -0.815, 25.591], [-0.902, 1.839, 25.573]]}, "structure_relaxed_in_r2scan": {"lattice_angstrom": [[-1.538, 7.991, 0.0], [-6.152, -5.327, 0.0], [2.929, 0.32, 41.831]], "species": ["Y", "Y", "Ge", "Ge", "Ge", "Ge", "Ge", "Y", "Y", "Y", "C", "C", "C", "C", "C", "C", "C", "Si", "Si", "Si", "Si", "Si", "Si", "Si", "C", "C", "C", "C", "C", "C", "C", "Si", "Si", "Si", "Si", "Si", "Si", "Si", "C", "C", "C", "C", "C", "C", "C", "Si", "Si", "Si", "Si", "Si", "Si", "Si", "C", "C", "C", "C", "C", "C", "C", "Si", "Si", "Si", "Si", "Si", "Si", "Si", "C", "C", "C", "C", "C", "C", "C", "Si", "Si", "Si", "Si", "Si", "Si", "Si", "C", "C", "C", "C", "C", "C", "C", "Si", "Si", "Si", "Si", "Si", "Si", "Si", "C", "C", "C", "C", "C", "C", "C", "Si", "Si", "Si", "Si", "Si", "Si", "Si", "C", "C", "C", "C", "C", "C", "C", "Si", "Si", "Si", "Si", "Si", "Si", "Si", "C", "C", "C", "C", "C", "C", "C", "Si", "Si", "Si", "Si", "Si", "Si", "Si", "Si", "Ge", "Ge", "Ge", "Ge", "Y", "Y", "Y", "Ge", "Y", "Ge", "Ge", "Ge", "Y", "Y", "Ge", "Ge", "Ge", "Ge", "Ge", "Ge", "Y", "Y", "Y", "Y", "Ge", "Ge", "Ge", "Ge", "Y", "Y", "Ge", "Ge", "Ge", "Ge", "Ge", "Ge", "Y", "Y"], "cartesian_positions_angstrom": [[-2.988, 6.89, -14.869], [-6.152, 4.078, -14.68], [-4.37, -0.932, -14.324], [-1.4, 1.851, -14.285], [-6.17, 1.044, -14.14], [-3.179, 3.925, -14.116], [-0.267, -0.087, -12.452], [-3.823, 1.512, -12.343], [-6.547, -1.565, -12.188], [-2.908, -1.961, -11.983], [-6.15, -5.322, -10.44], [-4.629, -2.638, -10.461], [-3.074, 0.0, -10.43], [-6.164, -0.015, -10.412], [-4.585, 2.627, -10.387], [-1.56, 2.677, -10.41], [-3.088, 5.325, -10.311], [-6.13, 1.753, -9.851], [-6.149, -3.538, -9.829], [-4.631, -0.863, -9.769], [-1.524, -0.87, -9.747], [-4.626, 4.362, -9.762], [-3.039, 1.783, -9.714], [-1.584, 4.463, -9.733], [-6.165, 1.773, -7.908], [-6.154, -3.558, -7.904], [-4.614, -0.89, -7.869], [-1.537, -0.879, -7.86], [-3.074, 1.768, -7.843], [-4.629, 4.434, -7.868], [-1.537, 4.434, -7.849], [-6.164, 3.541, -7.259], [-4.629, 0.887, -7.252], [-3.08, -1.778, -7.249], [-6.149, -1.786, -7.251], [-1.533, 6.218, -7.247], [-1.53, 0.89, -7.236], [-3.083, 3.552, -7.236], [-1.536, 0.888, -5.342], [-3.08, 3.551, -5.343], [-6.151, -1.782, -5.35], [-1.539, 6.215, -5.348], [-3.076, -1.777, -5.349], [-4.62, 0.888, -5.35], [-6.157, 3.548, -5.353], [-6.151, -3.554, -4.725], [-1.538, 4.438, -4.729], [-4.615, -0.89, -4.73], [-6.155, 1.775, -4.727], [-1.538, -0.89, -4.727], [-3.079, 1.774, -4.728], [-4.619, 4.438, -4.729], [-6.152, -3.552, -2.836], [-1.538, 4.44, -2.836], [-4.614, -0.888, -2.836], [-6.152, 1.776, -2.836], [-1.538, -0.888, -2.836], [-3.076, 1.776, -2.836], [-4.614, 4.44, -2.836], [-4.614, -2.664, -2.205], [-6.152, 0.0, -2.205], [-3.076, 0.0, -2.205], [-4.614, 2.664, -2.205], [0.0, 0.0, -2.205], [-1.538, 2.664, -2.205], [-3.076, 5.327, -2.205], [-4.614, -2.664, -0.312], [-6.152, 0.0, -0.312], [-3.076, 0.0, -0.312], [-4.614, 2.664, -0.312], [0.0, 0.0, -0.312], [-1.538, 2.664, -0.312], [-3.076, 5.327, -0.312], [-6.152, -3.552, 0.312], [-1.538, 4.44, 0.312], [-4.614, -0.888, 0.312], [-6.152, 1.776, 0.312], [-1.538, -0.888, 0.312], [-3.076, 1.776, 0.312], [-4.614, 4.44, 0.312], [-6.152, -3.552, 2.199], [-1.538, 4.44, 2.199], [-4.614, -0.888, 2.199], [-6.152, 1.776, 2.199], [-1.538, -0.888, 2.199], [-3.076, 1.776, 2.199], [-4.614, 4.44, 2.199], [-1.538, 0.888, 2.83], [-3.076, 3.552, 2.83], [-6.152, -1.776, 2.83], [-1.538, 6.215, 2.83], [-3.076, -1.776, 2.83], [-4.614, 0.888, 2.83], [-6.152, 3.552, 2.83], [-1.537, 0.89, 4.727], [-3.076, 3.551, 4.728], [-6.149, -1.774, 4.729], [-1.541, 6.217, 4.728], [-3.075, -1.775, 4.726], [-4.614, 0.89, 4.727], [-6.153, 3.553, 4.726], [-6.152, -3.55, 5.351], [-1.537, 4.439, 5.347], [-4.608, -0.885, 5.351], [-6.154, 1.778, 5.345], [-1.541, -0.884, 5.349], [-3.075, 1.774, 5.35], [-4.615, 4.441, 5.346], [-6.154, 1.78, 7.234], [-4.605, -0.883, 7.242], [-1.533, 4.441, 7.236], [-4.618, 4.443, 7.238], [-6.156, -3.55, 7.243], [-3.074, 1.775, 7.247], [-1.542, -0.882, 7.246], [-4.615, 2.663, 7.851], [-6.139, 0.002, 7.864], [-0.002, 0.004, 7.872], [-1.536, 2.667, 7.877], [-4.626, -2.655, 7.882], [-3.074, 5.328, 7.847], [-3.078, 0.004, 7.893], [-6.125, 0.001, 9.744], [-4.619, 2.661, 9.752], [-1.536, 2.677, 9.784], [-4.635, -2.656, 9.761], [-7.692, 2.658, 9.776], [-3.078, 5.322, 9.751], [-3.069, 0.013, 9.841], [-6.155, 1.764, 10.364], [-1.51, 4.461, 10.355], [-4.642, 4.447, 10.322], [-1.525, -0.902, 10.352], [-3.073, 1.812, 10.387], [-6.153, -3.557, 10.514], [-4.622, -0.904, 10.533], [-6.14, 1.715, 12.728], [-1.103, 4.704, 12.744], [-4.968, 4.49, 12.69], [-3.634, 2.204, 12.906], [-3.036, 6.388, 12.832], [-0.46, 1.609, 13.448], [-4.322, -0.734, 13.612], [-3.125, 4.425, 15.245], [-4.652, -3.096, 15.455], [-6.234, 1.785, 15.624], [-1.573, -0.473, 15.223], [-6.358, -1.23, 15.859], [-3.221, 1.475, 15.488], [-0.787, 1.637, 17.391], [-3.769, -1.006, 17.393], [-5.256, 3.758, 17.551], [-2.197, 6.307, 17.49], [-6.552, -0.979, 18.628], [-3.407, 1.559, 18.889], [-4.775, -2.969, 19.458], [-1.637, -0.381, 19.45], [-3.226, 4.5, 19.632], [-6.307, 1.851, 19.619], [-0.902, 1.828, 21.315], [-3.964, -0.827, 21.322], [-6.943, -0.496, 21.423], [-3.876, 2.174, 21.444], [-2.499, 6.761, 21.794], [-5.559, 4.107, 21.784], [-3.048, 4.321, 23.437], [-6.114, 1.63, 23.414], [-5.825, -1.832, 23.468], [-2.641, 0.72, 23.499], [-2.58, 6.845, 24.994], [-5.652, 4.229, 25.028], [-6.97, -0.496, 25.349], [-3.835, 2.163, 25.313], [-3.959, -0.858, 25.652], [-0.863, 1.813, 25.621]]}}], "notes_on_the_results": {"notes": ["the search could add or remove atoms at the chemical potentials given, as if from a reservoir, and the interface energy includes what that gained; had the two crystals been their only source, with pure elements left over, the same cells would give 1.86 J/m², or less if those elements reacted in turn"]}, "run_times": ["structure search with the learned potential PET-MAD, 2 runs (175 to 182 atoms): 737 to 785 s each on 16 vCPUs (AMD EPYC).", "r²SCAN relaxation in our DFT code, 2 runs (175 to 182 atoms): 87 to 137 s each on 16 vCPUs (AMD EPYC).", "r²SCAN single point in our DFT code (182 atoms): 455 s on 16 vCPUs (AMD EPYC).", "r²SCAN single point in our DFT code (175 atoms): 147 s on 16 vCPUs (AMD EPYC)."]}